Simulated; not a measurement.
{"formula": "Sc3TlB", "space_group": "Pm-3m", "property": "relaxed structure and formation energy", "method": {"name": "r²SCAN", "program": "our DFT code", "known_error": "On alloys and other crystals with few anions or none in our tests, it missed measured formation enthalpies by 0.05 eV per atom and volumes by 1.5% on average. Its competing phases and elements may have used one too. Put on one zero, their energies agreed within 0.13 meV per atom in nine of ten, but about one magnetic run in fifty ended in another state."}, "notes": ["A learned potential took the relaxation's first steps, and DFT finished it. No distortion of lower symmetry was looked for, except any that an order of spins or orbitals brings, so the crystal may be unstable against one.", "The values with spin–orbit coupling rest on a further run, with no atom moved. All the others leave it out. In our tests on six compounds, our DFT code and VASP differed by 0.01 eV per atom on average in the coupling's effect on the formation energy.", "The hull is built from a list of measured and predicted phases of these elements, in the same method. Most of those were relaxed by a learned potential and then loosely by DFT, which in a few left the potential's cell as it was.", "In our tests the cohesive energies of 22 transition metals missed by 0.4 eV per atom on average, and a compound carries its elements' errors in proportion.", "Without spin–orbit coupling, which lowers free atoms of Tl, Pb, Bi and Po, the cohesive energy is too high.", "The states at the Fermi level are averaged over about 0.1 eV.", "The formation energy is relative to hcp Sc (ferromagnetic in r²SCAN, unlike the real metal; the moments lower it by about 40 meV per atom), hcp Tl and α-rhombohedral B.", "Our list of phases has no other structure of this formula, so none was compared."], "structure": {"cell": {"a": 4.674}, "sites": [["Sc", "3c", 0, 0.5, 0.5], ["Tl", "1a", 0, 0, 0], ["B", "1b", 0.5, 0.5, 0.5]], "relaxed_in": "r²SCAN", "before_relaxation": {"source": "a calculated one from the Materials Project", "space_group": "Pm-3m", "cell": {"a": 4.69}, "sites": [["Sc", "3c", 0, 0.5, 0.5], ["Tl", "1a", 0, 0, 0], ["B", "1b", 0.5, 0.5, 0.5]]}}, "values": {"formation_energy_eV_per_atom": -0.439, "energy_above_hull_meV_per_atom": 70, "cohesive_energy_eV_per_atom": 4.51, "band_gap_eV": 0.0, "states_at_fermi_level_per_eV_per_atom": 0.78, "unenhanced_sommerfeld_coefficient_mJ_per_K2_per_mol_of_atoms": 1.83, "density_g_per_cm3": 5.69, "volume_Å3_per_atom": 20.42, "magnetic_order": "none", "formation_energy_with_spin_orbit_eV_per_atom": -0.461, "band_gap_with_spin_orbit_eV": 0.0, "states_at_fermi_level_with_spin_orbit_per_eV_per_atom": 0.81, "dimensions_of_bonding": 3, "is_polar": false, "nearest_neighbours_Å": {"Sc–B": 2.34, "Sc–Tl": 3.31}, "neighbours": {"Sc": "2 B at 2.34 Å (180° apart), 8 Sc at 3.31 Å and 4 Tl at 3.31 Å", "Tl": "12 Sc at 3.31 Å [cuboctahedron]", "B": "6 Sc at 2.34 Å [BSc₆ octahedron]"}, "lowest_mixture_of_other_formulas": [{"formula": "Sc6Tl2B", "space_group": "Fm-3m", "share_of_atoms": 0.6, "formation_energy_eV_per_atom": -0.422, "structure_is_from": "our own calculations"}, {"formula": "ScB2", "space_group": "P6/mmm", "share_of_atoms": 0.2, "formation_energy_eV_per_atom": -0.903, "structure_is_from": "the Materials Project"}, {"formula": "Sc2Tl", "space_group": "P6_3/mmc", "share_of_atoms": 0.2, "formation_energy_eV_per_atom": -0.372, "structure_is_by_analogy": true}], "energy_above_that_mixture_meV_per_atom": 70}, "measured": ["Measured: volume 18.47 Å³/atom (diffraction)."], "notes_on_the_results": {"notes": ["The relaxed crystal is itself among the listed phases, one from the Materials Project, and the Materials Project or the COD lists a sample in its space group.", "No lower state came from starting with parallel spins."]}, "run_times": {"relaxation_and_ground_state": ["Our DFT code, r²SCAN single point, 5 runs (5 atoms): from 3 s (500 k-points, light settings) to 7 s (500 k-points, spin-polarised, light settings) on 4 vCPUs (Intel Xeon), summing to 28 s.", "Our DFT code, r²SCAN relaxation (5 atoms, 500 k-points, 3 steps): 4 s on 4 vCPUs (Intel Xeon 6975P-C).", "Our DFT code, r²SCAN single point with band energies (5 atoms, 500 k-points, bands at 85 k-points): 8 s on 4 vCPUs (AMD EPYC).", "Our DFT code, r²SCAN single point with density of states (5 atoms, 256 k-points, 2,048-point k-mesh for the density of states): 19 s on 4 vCPUs (AMD EPYC 7571).", "Our DFT code, r²SCAN+SOC single point with density of states (5 atoms, 256 k-points, 2,048-point k-mesh for the density of states): 8 s on 16 vCPUs (AMD EPYC).", "Together these used 6.1 vCPU-minutes."]}}